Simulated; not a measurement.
{"formula": "C14H14MnN10", "space_group": "P2_1/c", "property": "surface energy and band edges", "of": {"face": "(2 0 -1)", "terminations": ["3 N (out of C3H4N4), with Mn at 0.90 Å, CHN4 (out of C3H4N4) at 1.88 Å, C2H3N3 (out of C3H4N4) at 2.52 Å and C2H at 2.97 Å beneath it as cut", "CHN (out of C3H4N4), with C2H3 (out of C3H4N4) at 0.50 Å, C2H at 0.99 Å, C2H2N at 1.34 Å, C2H2N at 1.73 Å, C2H at 2.07 Å, C3H4N (out of C3H4N4) at 2.58 Å and C3H4N4 at 3.13 Å beneath it as cut"]}, "method": {"name": "r²SCAN+rVV10 on a slab", "program": "dft"}, "notes": ["The cut isn't flat, but goes round some atoms.", "The cut breaks 2.7 Mn–N (2.19 to 2.25 Å) bonds per nm², for the two new faces together.", "The slab's two sides differ, so its energy and stress are their means, and any pair of numbers is in the order of the terminations.", "The slab is bare and stoichiometric. A learned potential (PET-OMat) chose its cut and starting positions, from which r²SCAN+rVV10 relaxed it, with its middle held.", "The remaining notes are on the crystal's structure and ground state.", "r²SCAN makes azides too stable beside N₂. So an azide can seem stable though the real one would release energy by giving off N₂.", "Without a U, the gap in r²SCAN+rVV10 of a compound with moments on an open d shell can be several times too narrow.", "r²SCAN+rVV10 can choose the wrong magnetic order, or give one to a crystal that really has none."], "caution": "Some of these results are doubtful; see the notes after them.", "structure": {"cell": {"a": 12.045, "b": 8.466, "c": 7.835, "beta": 101.79}, "sites": [["Mn", "2a", 0, 0, 0], ["C", "4e", 0.1325, 0.1781, 0.5375], ["C", "4e", 0.2095, 0.0654, 0.6166], ["C", "4e", 0.2443, 0.1198, 0.1709], ["C", "4e", 0.3079, 0.1135, 0.7317], ["C", "4e", 0.3254, 0.2235, 0.2552], ["C", "4e", 0.3732, 0.6733, 0.2802], ["C", "4e", 0.388, 0.5026, 0.328], ["N", "4e", 0.0502, 0.5949, 0.758], ["N", "4e", 0.0806, 0.7126, 0.8313], ["N", "4e", 0.1115, 0.6722, 0.4112], ["N", "4e", 0.1475, 0.167, 0.0656], ["N", "4e", 0.4645, 0.055, 0.9534], ["H", "4e", 0.0555, 0.1421, 0.4486], ["H", "4e", 0.1905, 0.5583, 0.0916], ["H", "4e", 0.2548, -0.0069, 0.1875], ["H", "4e", 0.2943, 0.7158, 0.3134], ["H", "4e", 0.3649, 0.6901, 0.1399], ["H", "4e", 0.4015, 0.1803, 0.3406], ["H", "4e", 0.4442, 0.7423, 0.3498]], "relaxed_in": "r²SCAN+rVV10", "starting_structure": "a measured one from the Crystallography Open Database", "slab": {"atoms": 156, "thickness_A": 10.4, "surface_cell": {"a": 8.47, "b": 17.71, "gamma": 90.0}}}, "values": {"mean_surface_energy_J_per_m2": null, "ionisation_energy_eV": null, "electron_affinity_eV": null}, "ground_state": {"method": "r²SCAN+rVV10", "program": "dft", "energy_above_hull_meV_per_atom": 280, "magnetic_order": "antiferromagnetic"}, "notes_on_the_results": {"notes": ["More than 3.5 Å below the face, neighbouring atoms move 0.5 Å against each other as the slab relaxes, so it may no longer be a piece of this crystal. So its figures are unreliable, and none is given as a value.", "The remaining notes are on the crystal's structure and ground state.", "Its volume ends 8% smaller than in the measured structure from which it began."], "on_the_method": {"known_error": "None applies, since it gives no value."}}, "run_times": {"this_property": ["The learned potential PET-OMat, first guess at the structure, which DFT may not use (78 atoms): 46 s on 4 vCPUs (AMD EPYC).", "The learned potential PET-OMat, screening and relaxations of candidate slabs, 5 runs: from 9 s (at most 96 atoms) to 26 min (at most 200 atoms, 8 faces) on 16 vCPUs (AMD EPYC), summing to 55 min.", "r²SCAN+rVV10 single point, 13 runs (spin-polarised): from 16 s (78 atoms, 6 k-points, cell with vacuum) to 13 min (234 atoms, 9 k-points, cell with vacuum) on 16 vCPUs, summing to 57 min.", "r²SCAN+rVV10 single point (234 atoms, 25 k-points, spin-polarised, cell with vacuum): 15 min on 32 vCPUs (Intel Xeon).", "r²SCAN+rVV10 relaxation in a fixed cell, 4 runs (spin-polarised, cell with vacuum): from 2.9 min (78 atoms, 9 k-points, 9 steps) to 8.6 min (156 atoms, 6 k-points, 21 steps) on 16 vCPUs, summing to 23 min.", "r²SCAN+rVV10 single point with band energies, 3 runs (spin-polarised): from 12 s (78 atoms, 12 k-points, bands at 1 k-point) to 8.2 min (156 atoms, 16 k-points, bands at 20 k-points, cell with vacuum) on 16 vCPUs, summing to 9.0 min.", "HSE06 single point with band energies (78 atoms, 12 k-points, bands at 4 k-points, spin-polarised): 2.5 min on 32 vCPUs (Intel Xeon).", "HSE06 single point (78 atoms, 6 k-points, spin-polarised, cell with vacuum): 2.9 min on 16 vCPUs (AMD EPYC).", "Together these used 49 vCPU-hours.", "These runs were for 4 cuts of its faces together."]}}